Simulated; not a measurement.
{"property": "core-level binding energies and their shifts (XPS)", "surface": "dried amorphous SiO₂, with strained, exposed Si and 1.4 free OH per nm²", "species": "ClF3 (chlorine trifluoride), after a reaction on the surface. It is split into ClFO (with O from the slab, with no bond to the surface) and 2 × F (bonded to the surface's Si). Within the adsorbate 2 Cl–F bonds opened. Within the slab 2 Si–O bonds opened.", "structure_from": "r²SCAN+rVV10 in our DFT code relaxed it, after a search with a learned potential. That search was for the whole adsorbate and met this product on the way, so other products may lie lower, and the barrier to it wasn't calculated. In that functional it lies at -4.51 eV from the clean slab and the free adsorbate.", "series": ["Core levels of the products of the adsorption of fluorinating gases on dried amorphous SiO₂, with strained, exposed Si and 1.4 free OH per nm², changing the gas", "Core levels of the products of the adsorption of the compounds MF3 on dried amorphous SiO₂, with strained, exposed Si and 1.4 free OH per nm², changing the central atom M", "Core levels of the products of the adsorption of ClF3 on amorphous SiO₂, changing how the surface is ended"], "slab": "The slab was cut from a glass that the learned potential PET-MAD-S 1.6 quenched from the melt, and that r²SCAN+rVV10 relaxed to zero stress. Its lower part is held, and the cut bonds there are capped with H or OH. That potential chose which silanols to condense, and annealed the top, and r²SCAN+rVV10 then chose among several forms. Here its cell has 58 O, 29 Si, 8 H, Cl and 3 F in all, on 1.45 nm², which makes 0.69 of the added species per nm². This is one patch of 1.5 nm² of one glass, whose sites differ from each other and from other patches'. It has strained small rings, and hollows about 5 Å deep. Its two silanols are a vicinal pair, with no hydrogen bond. One top Si is strongly flattened, and may be unusually reactive. The clean face is metastable, as a rearranged form of a slab of 95 atoms lies about 2.4 eV lower in r²SCAN+rVV10.", "definition": "A binding energy is the energy that takes one electron out of that atom's core shell, with the other electrons relaxed and the nuclei held, as in the main line of an X-ray photoelectron spectrum (XPS). It counts from the clean face's vacuum level, with the substrate's own lines held where they are on the clean face, as spectra are aligned in practice. A measured spectrum counts from the sample's Fermi level, and so lies several eV lower, so it's the distances between the lines here, the substrate's included, that compare with one. A shift is this line less the other, so that a positive one is a higher binding energy. Its initial-state part is the change in the depth of the shell's Kohn–Sham level without a hole, and its final-state part is the rest, which is negative where the hole is better screened. Satellites, multiplets and vibrations are left out.", "method": "Plane-wave PAW DFT in VASP 6.6.1, in r²SCAN, HSE06 and PBEsol, all on that one structure, with a cutoff of 450 eV, real-space projectors, Gaussian smearing of 0.05 eV, the Γ point, and the Coulomb kernel cut off across the vacuum. The PAW files are O, Si_GW, H, Cl_GW and F. Each energy is the difference of two self-consistent total energies, with and without the hole (ΔSCF). The hole is spherical and has no spin, and the rest of the core is frozen. The runs have no spin. The electron leaves the slab. Our own classical correction turns the thin slab, with a hole in every cell, into a thick solid with one hole. It treats the hole as a charge in a layered dielectric (after Komsa and Pasquarello, Phys. Rev. Lett. 110, 095505, 2013), whose permittivity is the slab's own answer to a field in r²SCAN. With a hole the bands' fillings are held, with few or no empty bands, so VASP's warnings of too few bands and of their order are expected. The energy is minimised until a step gains under 3 meV, or for at most 16 steps (twice, if those still gain over 30), in PBEsol from the ground state's orbitals, and then in each other functional from the last one's. That aims at the state which grows out of the ground state, though where the hole pulls an empty level down, electrons can drift into it. Charges are Bader's, from critic2, and count the hole's own. They're only a rough guide to a shift, since a hole makes its atom's basin swell, and the border between two atoms of one element moves easily. So a species' gain of Bader electrons overstates what the hole draws from the slab, most of all where its atom is bonded to the surface. A bond here is a distance within about 0.4 Å of the sum of two covalent radii.", "scale": "The calculation gives only differences, so each functional is made to match one measured line of each element, which no shift depends on: Cl 2p3/2 at 207.39 eV in HCl gas (as given by Beach, 1985); F 1s at 694.31 eV in HF gas (as given by Beach, 1985); Si 2p3/2 at 107.1 eV in SiH4 gas (our estimate from the 107.3 eV that Ozaki et al., 2016 give for Si 2p, which we take for the doublet's centre); O 1s at 539.9 eV in H2O gas (as given by Ozaki et al., 2016).", "known_errors": "Our lab check was on OH, water and small molecules on oxides, half of them on TiO₂. r²SCAN missed 14 measured shifts between two lines of one element in one sample by 0.30 eV on average, or 11% of their mean size (HSE06 by 0.31 eV and PBEsol by 0.29 eV), and by 1.1 at most, and had the right sign in 14 of the 14 of 0.2 eV or more. It missed 4 distances between lines of unlike elements by 0.34 eV on average, or 0.16% (HSE06 by 0.26 eV and PBEsol by 0.53 eV), and by 0.5 at most. That met our own marks. It had no case like this one, with such a species on this sort of substrate, so these values' errors may be larger. On the molecules by which we chose the PAW files, r²SCAN's shifts differed on average from those of all-electron PySCF, whose whole core relaxes, by 0.09 eV for Cl (3%; 7 molecules; 0.03 eV in the final-state part alone), 0.03 eV for F (3%; 8 molecules; 0.01 eV in the final-state part alone), 0.18 eV for Si (7%; 6 molecules; 0.11 eV in the final-state part alone) and 0.03 eV for O (2%; 8 molecules; 0.05 eV in the final-state part alone). In tests on a few insulators and semiconductors, a line moved by 0.03 eV on average and 0.16 at most with the holes twice as far apart, at the same coverage (21 holes, in PBEsol); by 0.03 eV on average and 0.10 at most with a thicker slab (9 holes, in PBEsol); by 0.01 eV on average and 0.08 at most with a finer k-mesh (15 holes, in PBEsol); by 0.03 eV on average and 0.13 at most with a cutoff of 600 eV and exact projectors (9 holes, in r²SCAN). Between our thin slabs of one compound, the distance of the substrate's own lines from each other varies by up to about 0.4 eV (0.7 in SrTiO₃). No shift of a surface species from a free molecule was checked against measurements, and such a one also has the error of the face's vacuum level. The lines are for this coverage, and include the field of the species in the other cells. In three PBEsol tests outside metals, a quarter of the coverage moved a line by 0.14 to 0.37 eV, or 14 to 27% of the species' change to the vacuum level. A line also depends on its structure: bonds 0.02 Å shorter moved one molecule's Hf 4f by 0.22 eV.", "substrate": {"about": "Its own lines are of a hole on one atom near the clean slab's middle, which is only 5 Å under its outermost atoms, moved by their initial-state shifts to the mean of that element's atoms there.", "binding_energy_eV": {"Si 2p3/2": {"r²SCAN": 108.81, "HSE06": 108.85, "PBEsol": 108.57}, "O 1s": {"r²SCAN": 538.17, "HSE06": 538.16, "PBEsol": 538.18}}, "standard_deviation_of_those_atoms'_levels_in_r²SCAN_eV": {"Si": 0.18, "O": 0.16}, "electronic_permittivity_in_the_slab's_middle_in_r²SCAN": 2.3, "change_of_the_vacuum_level_from_the_clean_face's_in_r²SCAN_eV": -0.26}, "lines": [{"line": "Cl 2p3/2", "atom": "Cl1", "which_is": "Cl in ClF, bonded to F, and to O of the surface", "atoms_like_it_with_itself": 1, "bond_lengths_ang": {"F": [1.69], "surface O": [1.49]}, "height_over_the_clean_face's_outermost_heavy_atom_ang": 1.8, "rerun": "So r²SCAN and HSE06 were run again from r²SCAN's own ground state, which stops sooner, with less of that transfer, and those are the values here. Where a transfer is real, the first value may be the better one. PBEsol's correction for the images takes the new dipole too. At first r²SCAN gave 210.00 eV.", "doubt": "Its energy was slow to settle, probably as electrons drifted into a level that the hole pulls down. So every functional's value may include some or all of that transfer, and a measured line may be split, or lie higher. ", "binding_energy_eV": {"r²SCAN": 211.05, "HSE06": 211.22, "PBEsol": 210.25}, "shifts": [{"from": "free ClF3's Cl bonded to 3 F", "eV": {"r²SCAN": -1.74, "HSE06": -1.89, "PBEsol": -2.33}, "initial-state_part_in_r²SCAN_eV": -0.79, "final-state_part_in_r²SCAN_eV": -0.95}], "in_r²SCAN": {"bader_charge_without_and_with_the_hole_e": [1.21, 1.16], "species'_gain_of_bader_electrons_with_the_hole": 0.82, "correction_for_the_hole's_images_already_included_eV": 2.43}}, {"line": "F 1s", "atom": "F2", "which_is": "F, bonded to Si of the surface", "atoms_like_it_with_itself": 2, "bond_lengths_ang": {"surface Si": [1.58]}, "height_over_the_clean_face's_outermost_heavy_atom_ang": 0.0, "binding_energy_eV": {"r²SCAN": 692.47, "HSE06": 692.43, "PBEsol": 692.43}, "shifts": [{"from": "free ClF3's F bonded to Cl (the mean of 3 such atoms, at 693.16 eV in r²SCAN, which lie from 692.35 to 694.77)", "eV": {"r²SCAN": -0.69, "HSE06": -0.68, "PBEsol": -0.74}, "initial-state_part_in_r²SCAN_eV": -1.09, "final-state_part_in_r²SCAN_eV": 0.4}], "in_r²SCAN": {"bader_charge_without_and_with_the_hole_e": [-0.84, 0.0], "species'_gain_of_bader_electrons_with_the_hole": 0.13, "range_of_the_like_atoms'_initial-state_shifts_from_this_one_eV": [0.0, 0.06], "correction_for_the_hole's_images_already_included_eV": 2.27}}, {"line": "F 1s", "atom": "F3", "which_is": "F in ClF, bonded to Cl", "atoms_like_it_with_itself": 1, "bond_lengths_ang": {"Cl": [1.69]}, "height_over_the_clean_face's_outermost_heavy_atom_ang": 1.5, "rerun": "So r²SCAN and HSE06 were run again from r²SCAN's own ground state, which stops sooner, with less of that transfer, and those are the values here. Where a transfer is real, the first value may be the better one. PBEsol's correction for the images takes the new dipole too. At first r²SCAN gave 692.26 eV.", "doubt": "Its energy was slow to settle, probably as electrons drifted into a level that the hole pulls down. So every functional's value may include some or all of that transfer, and a measured line may be split, or lie higher. ", "binding_energy_eV": {"r²SCAN": 692.63, "HSE06": 692.52, "PBEsol": 692.58}, "shifts": [{"from": "free ClF3's F bonded to Cl (the mean of 3 such atoms, at 693.16 eV in r²SCAN, which lie from 692.35 to 694.77)", "eV": {"r²SCAN": -0.54, "HSE06": -0.59, "PBEsol": -0.59}, "initial-state_part_in_r²SCAN_eV": 0.53, "final-state_part_in_r²SCAN_eV": -1.07}], "in_r²SCAN": {"bader_charge_without_and_with_the_hole_e": [-0.42, 0.12], "species'_gain_of_bader_electrons_with_the_hole": 0.36, "correction_for_the_hole's_images_already_included_eV": 2.48}}, {"line": "Si 2p3/2", "atom": "Si4", "which_is": "surface Si bonded to 3 O, and to F of the species", "atoms_like_it_with_itself": 2, "bond_lengths_ang": {"O": [1.62, 1.65, 1.65], "species F": [1.57]}, "height_over_the_clean_face's_outermost_heavy_atom_ang": -1.3, "binding_energy_eV": {"r²SCAN": 109.47, "HSE06": 109.56, "PBEsol": 109.18}, "shifts": [{"from": "the substrate's own line", "eV": {"r²SCAN": 0.66, "HSE06": 0.71, "PBEsol": 0.61}, "initial-state_part_in_r²SCAN_eV": 0.42, "final-state_part_in_r²SCAN_eV": 0.24}], "in_r²SCAN": {"bader_charge_without_and_with_the_hole_e": [3.23, 3.47], "range_of_the_like_atoms'_initial-state_shifts_from_this_one_eV": [0.0, 0.08], "correction_for_the_hole's_images_already_included_eV": 2.2}}, {"line": "O 1s", "atom": "O5", "which_is": "surface O bonded to Cl of the species", "atoms_like_it_with_itself": 1, "bond_lengths_ang": {"species Cl": [1.49]}, "height_over_the_clean_face's_outermost_heavy_atom_ang": 1.3, "rerun": "So r²SCAN and HSE06 were run again from r²SCAN's own ground state, which stops sooner, with less of that transfer, and those are the values here. Where a transfer is real, the first value may be the better one. PBEsol's correction for the images takes the new dipole too. At first r²SCAN gave 539.48 eV.", "doubt": "Its energy was slow to settle, probably as electrons drifted into a level that the hole pulls down. So every functional's value may include some or all of that transfer, and a measured line may be split, or lie higher. ", "binding_energy_eV": {"r²SCAN": 539.78, "HSE06": 539.77, "PBEsol": 539.76}, "shifts": [{"from": "the substrate's own line", "eV": {"r²SCAN": 1.61, "HSE06": 1.61, "PBEsol": 1.58}, "initial-state_part_in_r²SCAN_eV": 1.67, "final-state_part_in_r²SCAN_eV": -0.06}], "in_r²SCAN": {"bader_charge_without_and_with_the_hole_e": [-0.78, -0.44], "correction_for_the_hole's_images_already_included_eV": 2.47}}], "agreement_of_the_functionals": {"shifts_whose_sign_they_agree_on": 5, "shifts_whose_sign_they_disagree_on": 0, "their_mean_span": "0.17 eV, or 16% of the shifts' mean size"}, "clean_face's_top_atoms'_binding_energies_in_r²SCAN_eV": ["O bonded to H and Si, 0.3 Å deep: 538.64", "Si bonded to 4 O, 1.1 Å deep: 109.34", "O bonded to 2 Si, 1.6 Å deep: 537.91"], "structure": {"about": "In Å, with z along the outward normal. The atoms with lines are numbered, and the rest of the species and the slab's nearest atoms follow.", "cell_ang": [[12.048, 0.0, 0.0], [-0.184, 12.041, 0.0], [0.0, 0.0, 22.0]], "atoms": ["Cl1 0.00 0.00 0.00", "F2 3.87 -1.27 -1.86", "F3 0.61 -1.55 -0.32", "Si4 0.54 1.47 -3.19", "O5 0.94 1.03 -0.53", "F -0.72 2.18 -2.57", "Si 3.48 -1.63 -3.34", "O 0.50 1.62 -4.80", "O 0.28 -0.14 -2.98", "O 1.88 2.36 -2.79", "O 1.89 -2.08 -3.23", "O 3.90 -0.30 -4.21", "O 4.46 -2.84 -3.81", "Si 1.43 0.98 -5.93", "Si 2.22 3.96 -3.06", "Si 0.28 -1.71 -3.45", "O -1.01 -2.57 -2.82", "O 1.14 4.75 -2.15", "O 2.02 4.29 -4.65", "O 1.75 -0.59 -5.75"]}, "run_times": ["the ground state of a slab in VASP, in PBEsol and then r²SCAN and then HSE06, with its answer to a field (99 atoms): 995 s on 16 vCPUs (AMD EPYC).", "a core hole of a slab in VASP, in PBEsol and then r²SCAN and then HSE06, 5 runs (99 atoms): 653 to 1,109 s each on 16 vCPUs (AMD EPYC, Intel Xeon).", "a core hole of a slab in VASP, in r²SCAN and then HSE06, 3 runs (99 atoms): 934 to 1,081 s each on 16 vCPUs (AMD EPYC)."]}